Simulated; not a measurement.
{"formula": "K3NpCl6", "space_group": "R-3", "property": "effective masses", "method": {"name": "r²SCAN+rVV10 without spin–orbit coupling or phonons, as the bare bands' conductivity masses, averaged over each edge's carriers at 300 K", "program": "The DFT code and BoltzTraP2 26.3.1"}, "notes": ["A carrier's mass is the harmonic mean over directions.", "The distance to the next band is the least at one k-point, among the states within 0.1 eV of the edge.", "A density-of-states mass is that of one band with both spins which would hold as many carriers.", "The moments are held in their order, which a real crystal may have lost at 300 K. Another order, even of nearly the same energy, can halve or double a heavy mass.", "Values are capped at 50 mₑ. A heavier mass is only rough, and the interpolation's noise can make it far too light.", "In reality an actinide's 5f bands are much changed by spin–orbit coupling and by correlation, which are left out, so the figures for any edge that is made of them are only a rough guide.", "Coordinates of k are in the reciprocal axes of the conventional cell.", "The remaining notes are on the crystal's structure and ground state.", "A partly filled 5f shell has several states in r²SCAN, and a calculation can end in one that is up to 0.1 eV per atom above the lowest, with another gap and another ranking of the magnetic orders.", "The ground state's moments on neptunium are the spins alone, without the orbital moments that spin–orbit coupling brings. The real moments on neptunium, and their order, may be quite different, or they may vanish.", "r²SCAN puts the filled 5f levels of neptunium too high and the empty ones too low, so the real gap may be much wider than r²SCAN's, as it was by 1.5 to 2 eV in our tests of three dioxides.", "r²SCAN+rVV10 can choose the wrong magnetic order, or give one to a crystal that really has none."], "caution": "Some of these results are doubtful; see the notes after them.", "values": {"electron_mass_mₑ": "over 50", "electron_masses_by_direction_mₑ": {"in the ab plane": "over 50", "along c": "over 50"}, "electron_density_of_states_mass_mₑ": 21, "effective_density_of_conduction_states_at_300_K_per_cm3": 2.5e+21, "conduction_bottom_at": "zone-boundary point k = (0.5, 0, 0.5)", "distance_to_the_next_conduction_band_of_its_spin_eV": 0.12, "distance_to_the_conduction_bottom_of_the_other_spin_eV": 0.77, "hole_mass_mₑ": "over 50", "hole_masses_by_direction_mₑ": {"in the ab plane": "over 50", "along c": 30}, "hole_density_of_states_mass_mₑ": 11, "effective_density_of_valence_states_at_300_K_per_cm3": 8.9e+20, "valence_top_at": "Γ", "distance_to_the_next_valence_band_of_its_spin_eV": 0.11, "distance_to_the_valence_top_of_the_other_spin_eV": "over 3"}, "structure": {"cell": {"a": 7.806, "c": 19.085}, "sites": [["K", "3a", 0, 0, 0], ["K", "6c", 0, 0, 0.2851], ["Np", "3b", 0, 0, 0.5], ["Cl", "18f", 0.0341, 0.294, 0.5875]], "relaxed_in": "r²SCAN+rVV10", "starting_structure": "a calculated one from the Open Quantum Materials Database"}, "ground_state": {"method": "r²SCAN+rVV10", "program": "dft", "energy_above_hull_meV_per_atom": 64, "magnetic_order": "ferromagnetic", "kind_of_order_is_decided_in_this_method": false}, "notes_on_the_results": {"notes": ["The conduction band comes within 0.02 eV of its bottom at Γ too.", "Electrons, whose edge lies at the zone-boundary point k = (0.5, 0, 0.5): 1400 mₑ in the ab plane and 570 along c, with a harmonic mean of 950. Their band comes within 0.02 eV of that edge at Γ, where the gap counts as direct. Their density-of-states mass, that of one band with both spins which would hold as many carriers as all their valleys do, is 21.2 mₑ. At the edge's own wavevector, the next band of its spin lies 0.16 eV higher. Among the states within 0.1 eV of the edge, that vertical distance falls to about 0.12 eV. The other spin's edge lies about 0.77 eV higher.", "Holes, whose edge lies at Γ: 110 mₑ in the ab plane and 30.3 along c, with a harmonic mean of 59. Their density-of-states mass, that of one band with both spins which would hold as many carriers as all their valleys do, is 10.8 mₑ. At the edge's own wavevector, the next band of its spin lies 0.16 eV lower. Among the states within 0.1 eV of the edge, that vertical distance falls to about 0.11 eV. The other spin's edge lies about 3.13 eV lower.", "The gap of these bands, 1.90 eV, is well under HSE06's, 3.82, so their edges may be other states than the real ones, or have other shapes.", "The remaining notes are on the crystal's structure and ground state.", "The magnetic order is undecided, since the lowest states are too close to rank with confidence. The spins lie 7.8 Å or more apart and hardly couple, so they would be paramagnetic at all but the lowest temperatures."], "on_the_method": {"known_error": "We have no test on magnets or on bands as narrow as its electrons' and holes', whose masses depend strongly on the functional, and whose real carriers often hop as small polarons."}}, "run_times": {"this_property": ["r²SCAN+rVV10 single point with band energies, 4 runs (10 atoms, 128 k-points, spin-polarised): from 33 s (bands at 35 k-points) to 2.0 min (bands at 320 k-points) on 16 vCPUs (Intel Xeon), summing to 4.7 min.", "BoltzTraP2, band interpolation and Boltzmann transport (10 atoms, 7 bands, 33 irreducible k-points): 4 s on 4 vCPUs (AMD EPYC).", "Together these used 76 vCPU-minutes."]}}